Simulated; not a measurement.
{"formula": "WSeS", "space_group": "P-3m1", "property": "shifts of the vibrations at Γ with pressure", "method": {"name": "harmonic modes at Γ, from force constants by displacements in r²SCAN+rVV10, in cells with 2% less and more volume, with the shape and atoms relaxed", "program": "The DFT code, with our own scripts for the modes and their slopes", "known_error": "In our tests on 14 insulators without moments, half of 62 measured slopes, all under 10 cm⁻¹ per GPa, were met within 0.4, and nine in ten within 1.1."}, "notes": ["A Grüneisen parameter is −d ln ν/d ln V, and a slope is that times the frequency over the bulk modulus, both at zero pressure and 0 K.", "Under 50 cm⁻¹ neither a Grüneisen parameter nor a slope counts as a value, since a small error in the forces can change them much.", "In our tests, two codes' Grüneisen parameters differed by up to 0.15 for lines above 170 cm⁻¹, and mostly by up to 0.4 for those from 90 to 150, and none under 90 was compared. For a line near 90 cm⁻¹ that pressure softens fast, they were −5.9 and −4.4.", "Polar modes are taken at their transverse frequencies.", "The values leave out spin–orbit coupling.", "The remaining notes are on the crystal's structure and ground state.", "With spin–orbit coupling a gap in r²SCAN+rVV10 is usually too narrow, so it needn't be nearer the real one than the gap without."], "caution": "Some of these results are doubtful; see the notes after them.", "structure": {"cell": {"a": 3.232, "c": 25.659}, "sites": [["W", "2d", "1/3", "2/3", 0.1207], ["W", "2d", "1/3", "2/3", 0.6293], ["Se", "2d", "1/3", "2/3", 0.3048], ["Se", "2d", "1/3", "2/3", 0.4365], ["S", "2d", "1/3", "2/3", 0.8191], ["S", "2d", "1/3", "2/3", 0.9393]], "relaxed_in": "r²SCAN+rVV10", "starting_structure": "a calculated one from the Alexandria database"}, "values": {"highest_mode_slope_cm-1_per_GPa": 3.5, "highest_mode_gruneisen_parameter": 0.33, "least_gruneisen_parameter_of_modes_from_50_cm-1": 0.17, "modes": [{"frequency_cm-1": 16, "symmetry": "Eg", "allowed_in": "Raman", "gruneisen_parameter": null, "slope_cm-1_per_GPa": null, "kinetic_energy_and_motion": "W 61%, Se 31%"}, {"frequency_cm-1": 17, "symmetry": "Eu", "allowed_in": "infrared", "gruneisen_parameter": null, "slope_cm-1_per_GPa": null, "kinetic_energy_and_motion": "W 66%, Se 19%"}, {"frequency_cm-1": 24, "symmetry": "Eg", "allowed_in": "Raman", "gruneisen_parameter": null, "slope_cm-1_per_GPa": null, "kinetic_energy_and_motion": "W 68%, S 17%, Se 15%"}, {"frequency_cm-1": 28, "symmetry": "A1g", "allowed_in": "Raman", "gruneisen_parameter": null, "slope_cm-1_per_GPa": null, "kinetic_energy_and_motion": "W 60%, Se 33%"}, {"frequency_cm-1": 29, "symmetry": "A2u", "allowed_in": "infrared", "gruneisen_parameter": null, "slope_cm-1_per_GPa": null, "kinetic_energy_and_motion": "W 66%, Se 19%"}, {"frequency_cm-1": 41, "symmetry": "A1g", "allowed_in": "Raman", "gruneisen_parameter": null, "slope_cm-1_per_GPa": null, "kinetic_energy_and_motion": "W 69%, S 18%"}, {"frequency_cm-1": 177, "symmetry": "Eu", "allowed_in": "infrared", "gruneisen_parameter": 0.2, "slope_cm-1_per_GPa": 0.8, "kinetic_energy_and_motion": "Se 100%; stretches W–Se"}, {"frequency_cm-1": 178, "symmetry": "Eg", "allowed_in": "Raman", "gruneisen_parameter": 0.26, "slope_cm-1_per_GPa": 1.1, "kinetic_energy_and_motion": "Se 100%; stretches W–Se"}, {"frequency_cm-1": 252, "symmetry": "Eu", "allowed_in": "infrared", "gruneisen_parameter": 0.17, "slope_cm-1_per_GPa": 1.1, "kinetic_energy_and_motion": "Se 54%, W 46%; stretches W–Se"}, {"frequency_cm-1": 252, "symmetry": "Eg", "allowed_in": "Raman", "gruneisen_parameter": 0.17, "slope_cm-1_per_GPa": 1.1, "kinetic_energy_and_motion": "Se 54%, W 46%; stretches W–Se"}, {"frequency_cm-1": 253, "symmetry": "A2u", "allowed_in": "infrared", "gruneisen_parameter": 0.23, "slope_cm-1_per_GPa": 1.5, "kinetic_energy_and_motion": "Se 100%; stretches W–Se"}, {"frequency_cm-1": 255, "symmetry": "A1g", "allowed_in": "Raman", "gruneisen_parameter": 0.37, "slope_cm-1_per_GPa": 2.3, "kinetic_energy_and_motion": "Se 100%; stretches W–Se"}, {"frequency_cm-1": 290, "symmetry": "Eu", "allowed_in": "infrared", "gruneisen_parameter": 0.25, "slope_cm-1_per_GPa": 1.8, "kinetic_energy_and_motion": "S 100%; stretches W–S"}, {"frequency_cm-1": 291, "symmetry": "Eg", "allowed_in": "Raman", "gruneisen_parameter": 0.3, "slope_cm-1_per_GPa": 2.2, "kinetic_energy_and_motion": "S 100%; stretches W–S"}, {"frequency_cm-1": 314, "symmetry": "A2u", "allowed_in": "infrared", "gruneisen_parameter": 0.19, "slope_cm-1_per_GPa": 1.5, "kinetic_energy_and_motion": "Se 54%, W 46%; stretches W–Se"}, {"frequency_cm-1": 315, "symmetry": "A1g", "allowed_in": "Raman", "gruneisen_parameter": 0.24, "slope_cm-1_per_GPa": 1.8, "kinetic_energy_and_motion": "Se 54%, W 46%; stretches W–Se"}, {"frequency_cm-1": 346, "symmetry": "Eu", "allowed_in": "infrared", "gruneisen_parameter": 0.24, "slope_cm-1_per_GPa": 2.0, "kinetic_energy_and_motion": "S 74%, W 26%; stretches W–S"}, {"frequency_cm-1": 346, "symmetry": "Eg", "allowed_in": "Raman", "gruneisen_parameter": 0.24, "slope_cm-1_per_GPa": 2.1, "kinetic_energy_and_motion": "S 74%, W 26%; stretches W–S"}, {"frequency_cm-1": 418, "symmetry": "A2u", "allowed_in": "infrared", "gruneisen_parameter": 0.19, "slope_cm-1_per_GPa": 2.0, "kinetic_energy_and_motion": "S 100%; stretches W–S"}, {"frequency_cm-1": 421, "symmetry": "A1g", "allowed_in": "Raman", "gruneisen_parameter": 0.3, "slope_cm-1_per_GPa": 3.1, "kinetic_energy_and_motion": "S 99%; stretches W–S"}, {"frequency_cm-1": 428, "symmetry": "A2u", "allowed_in": "infrared", "gruneisen_parameter": 0.24, "slope_cm-1_per_GPa": 2.5, "kinetic_energy_and_motion": "S 75%, W 25%; stretches W–S"}, {"frequency_cm-1": 431, "symmetry": "A1g", "allowed_in": "Raman", "gruneisen_parameter": 0.33, "slope_cm-1_per_GPa": 3.5, "kinetic_energy_and_motion": "S 76%, W 24%; stretches W–S"}], "bulk_modulus_GPa": 41, "percent_change_of_axes_for_1_percent_of_volume": {"a": 0.11, "c": 0.78}}, "ground_state": {"method": "r²SCAN+rVV10", "program": "dft", "energy_above_hull_meV_per_atom": 13, "magnetic_order": "none"}, "notes_on_the_results": {"notes": ["The lowest frequency is too near zero to tell whether the crystal would distort, since for such a vibration a real one under 20 cm⁻¹ can't be told from an imaginary one.", "In its harmonic spectrum, by frozen waves, a mode at Γ or on the zone's boundary is too soft, beside the calculation's noise, to be sure of its frequency or that it's real.", "The remaining notes are on the crystal's structure and ground state.", "At its size, the gap in r²SCAN+rVV10 is typically 20 to 40% too narrow, by our tests, and can be under half the real one."]}, "run_times": {"this_property": ["r²SCAN+rVV10 relaxation in a fixed cell, 5 runs (12 atoms, 225 k-points): from 7 s (2 steps) to 11 s (3 steps) on 16 vCPUs (AMD EPYC), summing to 43 s.", "r²SCAN+rVV10 finite-difference Γ-point phonons with their ground state, 4 runs (12 atoms): from 74 s (144 k-points) to 3.0 min (450 k-points) on 16 vCPUs (AMD EPYC), summing to 10 min.", "Together these used 2.9 vCPU-hours."]}}